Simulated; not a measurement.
{"formula": "TaPtGa", "space_group": "F-43m", "property": "Raman spectrum", "method": {"name": "harmonic modes at Γ, from force constants, Born charges and Raman tensors by perturbation theory in r²SCAN, with Placzek's formula for a powder's areas at 532 nm and 300 K, off resonance", "program": "The DFT code, with our own scripts for the modes, their symmetries and their areas", "known_error": "In our tests on 40 insulators, half of 110 measured Raman lines were met within 1.4%, and nine in ten within 7%; the line of largest area was the one that is measured strongest in 8 of 10 crystals (whose spectra we took from memory), and no efficiency was set against a measured one."}, "notes": ["Strongest means of largest area. Widths aren't calculated, and a narrow line may stand taller.", "Stability away from Γ wasn't calculated.", "The values leave out spin–orbit coupling.", "The remaining notes are on the crystal's structure and ground state.", "In an intermetallic compound, boride, carbide or silicide of a transition metal, the gap in r²SCAN can be too wide as well as too narrow.", "With spin–orbit coupling a gap in r²SCAN is usually too narrow, so it needn't be nearer the real one than the gap without."], "caution": "Some of these results are doubtful; see the notes after them.", "structure": {"cell": {"a": 6.018}, "sites": [["Ta", "4a", 0, 0, 0], ["Pt", "4c", 0.25, 0.25, 0.25], ["Ga", "4b", 0.5, 0.5, 0.5]], "relaxed_in": "r²SCAN", "starting_structure": "a calculated one from the Open Quantum Materials Database"}, "values": {"lines_allowed_by_symmetry": 2, "strongest_line_cm-1": 173, "strongest_line_percent_of_area": 99, "strongest_line_efficiency_1e-9_per_cm_per_sr": 13000, "total_efficiency_1e-9_per_cm_per_sr": 14000, "lines": [{"frequency_cm-1": 173, "symmetry": "T2", "area_percent_of_strongest": 100, "kinetic_energy_and_motion": "Ta 53%, Ga 35%"}, {"frequency_cm-1": 201, "symmetry": "T2", "area_percent_of_strongest": 1, "kinetic_energy_and_motion": "Ga 49%, Pt 44%"}], "optical_modes_by_where_symmetry_allows_them": {"Raman and infrared": "2T2"}, "mean_electronic_permittivity": 18.42}, "ground_state": {"method": "r²SCAN", "program": "dft", "energy_above_hull_meV_per_atom": 0, "magnetic_order": "none"}, "notes_on_the_results": {"notes": ["With a least direct gap of only 1.27 eV in r²SCAN, the Raman strengths are rough, and in our test a gap of 1.2 eV gave ZnO the wrong strongest line. They grow fast as a gap narrows, so any error in the gap shows in them, and a laser of 2.33 eV that is near the real gap, or above it, gives other strengths, by resonance.", "Polar modes are given at their transverse frequencies, with only the Raman area that is scattered within about 15 cm⁻¹ of those. Their longitudinal and oblique waves scatter at other frequencies, up to 222 cm⁻¹, and are left out of the lines, the total and the shares."]}, "run_times": {"this_property": ["r²SCAN DFPT Γ-point phonons, permittivity and Born charges with their ground state (3 atoms, 432 k-points, 1,024-point k-mesh for the density and further k-points of its own for the field's response): 24 s on 4 vCPUs (AMD EPYC).", "r²SCAN DFPT Raman tensors and χ⁽²⁾ with their ground state (3 atoms, 6×6×6 k-mesh, 11×11×11 k-mesh for the density and further k-points of its own for the field's response): 66 s on 16 vCPUs (AMD EPYC).", "Together these used 19 vCPU-minutes."]}}